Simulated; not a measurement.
{"step": "CHCHC* → CHCC* + H*", "face": "C49-TiSi₂(021)", "about": "Part of a network of reactions for the thermal atomic layer deposition of TiSi2 on itself. The slab was cut from the crystal at rev-vdW-DF2's lattice (a = 3.537, b = 13.585, c = 3.572 Å), and is 8.6 Å thick, with its lowest 56% of atoms held and Si outermost. In rev-vdW-DF2 it had the lowest surface energy, by only 0.1%, of 34 endings of 9 low-index faces that aren't polar, each in its smallest cell, at chemical potentials midway between those of the film's equilibria with its two neighbouring solids. In rev-vdW-DF2's tests of this slab with Cl, CO and an adatom, a finer k-mesh than the energies' moved an energy of adsorption by up to 0.010 eV (0.7%), a wider cell (where the site was the same) by 0.01 eV (0.8%), and more held layers by 0.04 eV (3.3%), where the percentages are of those energies' mean size. By rev-vdW-DF2's static energies this ending would take up more Si even at the film's Si-poor limit, so a lone fragment here binds to a face that would probably be partly covered. The solid TiSi2 of a cycle's reactions is the usual form, against which this one's static energy is -0.015 eV an atom in rev-vdW-DF2. The film is taken to be this form of the crystal, though it may grow in another, or be amorphous.", "method": "Plane-wave PAW DFT in our DFT code. rev-vdW-DF2 made the structures and vibrations, from starts that learned potentials proposed, and r²SCAN+rVV10, optB88-vdW and RPBE are single points on those structures. optB88-vdW is close kin to rev-vdW-DF2, so their agreement shows little, and RPBE has no dispersion, so it binds large fragments too weakly. A star marks what is adsorbed. Each fragment is alone in its cell on a clean face, where a film that grows is crowded and rough. Energies are electronic, with no zero-point energy unless they say so. The slab is Ti30Si60, with its lowest 50 atoms held, in a cell of 1.36 nm² by 25 Å, with a dipole correction. Its k-mesh is 2×2 shifted for structures and 3×3 for energies, which are extrapolated from a Gaussian smearing of 0.2 eV. Each energy had a search for lower electronic states. rev-vdW-DF2's also tested for a magnet, and the other methods have spin only where it found one. Wavenumbers are with the slab held still, so by the reduced mass the stretch of a bond to one of its atoms is too low, by up to about half where that atom is much the lighter. Reactants and products are each at their lowest found, and apart, from runs that aren't among those timed here. Atoms count as bonded within 1.22 times the sum of their covalent radii plus 0.1 Å, and hollows of different stacking aren't told apart.", "search": "The learned potential PET-MAD began 18 scans and 40 guesses with the bonds half made, and refined the lowest, which it also tried at 24 other places. Another learned potential climbed from 32 copies of the lowest tops. DFT tried 3 of the lowest paths, and a lower one may exist. Moves between sites and conformers are taken to be faster than the step. One calculator jumped between all these structures, which is the likely cause of any warning on its trajectory's energy.", "known_errors": ["Against 15 barriers of small molecules on Ru, Rh, Ir and NiAl, derived from measurements (three are those of functionals that match molecular beams, one of them RPBE), the mean absolute error was 0.41 eV (46% of the mean size) in rev-vdW-DF2, 0.50 (55%) in r²SCAN+rVV10, 0.35 (39%) in optB88-vdW and 0.16 (18%) in RPBE. On average rev-vdW-DF2 put the 7 from the gas 0.56 eV (77%) too low, the 5 splittings on the surface 0.29 eV (31%) too low and the 3 recombinations 0.28 eV (22%) too high. In rev-vdW-DF2, 29 differences between them of over 0.2 eV (0.87 on average) were 58% off, and 86% had the right sign. So rev-vdW-DF2 missed our pass mark (0.2 eV and 25%, with differences under 50% off and 85% right in sign). RPBE met it. Trends between faces are barely tested. No measured case had a halogen, a precursor or a large ligand, or was on Mo or a silicide.", "A random 162 steps were searched again on PET-MAD alone, about three times as hard and from another seed. In rev-vdW-DF2 its top was over 0.1 eV lower (about 14% of a typical barrier) in 24, and that much higher in 11. Only 10 of the lower ones were converged saddles that lead to the products, and those were at most 0.5 eV lower.", "As a test of the program alone, VASP made r²SCAN+rVV10 single points on the same structures for 1099 steps of smaller fragments without spin. Its barriers differed from our DFT code's by a mean 0.004 eV (0.6% of their mean size), and by at most 0.03."], "outcome": "The top is a saddle that was converged on DFT's forces, with a negative curvature along its mode. DFT relaxations from its two sides gave the structures before and after it. Those could stop at 0.05 eV/Å, so either may be a shelf and no true minimum.", "top_above_the_reactants_eV": {"rev-vdW-DF2": 1.53, "r²SCAN+rVV10": 1.6, "optB88-vdW": 1.59, "RPBE": 1.63, "range": "0.10 eV, 6% of their mean size (0.07 eV without RPBE)"}, "reaction_energy_eV": {"rev-vdW-DF2": 0.44, "r²SCAN+rVV10": 0.39, "optB88-vdW": 0.44, "RPBE": 0.52, "range": "0.13 eV, 29% of their mean size (0.05 eV without RPBE)", "signs": "agree"}, "rates": {"about": "By transition-state theory, at kT/h over the highest in free energy of the top and the two sides, with no tunnelling, diffusion or count of equivalent paths. Where two fragments meet, a constant is per site, and is to be multiplied by both coverages. The adsorbate's atoms vibrate harmonically on a rigid slab, with imaginary modes and those under 50 cm⁻¹ raised to that, which understates the entropy of what is loosely bound.", "°C": [200, 300, 400], "forward": {"rev-vdW-DF2_zero_point_change_to_the_top_eV": -0.18, "rev-vdW-DF2_prefactor_over_the_top_at_300_°C_per_s": "9.8e+12", "log10_rate_constant_per_s": {"rev-vdW-DF2": [-1.4, 1.2, 3.0], "r²SCAN+rVV10": [-2.2, 0.5, 2.4], "optB88-vdW": [-2.0, 0.7, 2.6], "RPBE": [-2.5, 0.3, 2.2], "range": [1.1, 0.9, 0.8], "range_without_RPBE": [0.8, 0.7, 0.6]}}, "backward": {"rev-vdW-DF2_zero_point_change_to_the_top_eV": -0.04, "rev-vdW-DF2_prefactor_over_the_top_at_300_°C_per_s": "4.3e+12", "log10_rate_constant_per_s": {"rev-vdW-DF2": [1.5, 3.5, 4.9], "r²SCAN+rVV10": [0.1, 2.3, 3.8], "optB88-vdW": [0.9, 2.9, 4.4], "RPBE": [1.2, 3.2, 4.6], "range": [1.4, 1.2, 1.1], "range_without_RPBE": [1.4, 1.2, 1.1]}}}, "in_rev-vdW-DF2": {"apart": {"CHCHC*": "C to 1 Si and 2 Ti; C to 1 Ti; C to 1 Si and 1 Ti", "CHCC*": "C to 1 Si and 2 Ti; C to 1 Ti; C to 1 Si and 1 Ti", "H*": "H to 1 Si"}, "along_the_path": {"before": {"eV_against_the_top_on_the_structures_mesh": -0.39, "parting_C2–H3_Å": 1.11, "bonded": "C to 1 Si and 2 Ti; C to 1 Ti; C to 1 Si and 1 Ti"}, "top": {"eV_against_the_top_on_the_structures_mesh": 0.0, "parting_C2–H3_Å": 1.34, "bonded": "C to 1 Si and 2 Ti; C to 2 Ti; H to 1 Si and 1 Ti; C to 1 Si and 1 Ti"}, "after": {"eV_against_the_top_on_the_structures_mesh": -0.95, "parting_C2–H3_Å": 2.99, "bonded": "C to 1 Si and 2 Ti; C to 1 Ti; H to 1 Si; C to 1 Si and 1 Ti"}}, "at_the_top": {"bonds_to_the_slab_Å": {"C1–Si(s)": [1.78], "C1–Ti(s)": [2.23, 2.39], "C2–Ti(s)": [2.29, 2.49], "H3–Si(s)": [1.88], "H3–Ti(s)": [2.07], "C4–Si(s)": [1.84], "C4–Ti(s)": [2.32]}, "own_bonds_Å": {"C1–C2": 1.33, "C2–H3": 1.34, "C2–C4": 1.43, "C4–H5": 1.1}, "bader_charge_e": -2.33, "bader_charges_e": {"C1": -1.13, "C2": -0.27, "H3": -0.12, "C4": -0.9, "H5": 0.08}, "work_function_eV": {"clean": 4.95, "with_it": 4.73}, "d_band_centre_of_the_bonded_atoms_when_clean_eV": 1.01, "largest_move_of_a_slab_atom_Å": 0.68, "wavenumbers_cm-1": "373i 262 293 350 384 503 554 637 686 895 1083 1126 1194 1602 3037", "structure_Å": "C1 0.00 0.00 0.60; C2 -0.63 -1.17 0.72; H3 -1.94 -1.05 0.48; C4 -0.24 -2.54 0.83; H5 0.48 -2.79 1.62; Ti(s) -1.59 0.46 -0.90; Ti(s) 0.88 -1.59 -0.95; Si(s) 1.12 1.32 0.16; Si(s) -3.53 -1.46 -0.44; Si(s) -0.90 -3.79 -0.34"}}, "run_times": ["a search for a fragment's poses with the learned potential PET-MAD (95 atoms): 483 s on 16 vCPUs (AMD EPYC).", "a search for a step's saddles with the learned potential PET-MAD (95 atoms): 1,053 s on 16 vCPUs (AMD EPYC).", "rev-vdW-DF2 search for a saddle and its ends in our DFT code, with the learned potential PET-MAD choosing the steps, 2 runs (95 atoms): 748 to 815 s each on 16 vCPUs (AMD EPYC, Intel Xeon).", "rev-vdW-DF2 relaxation of a slab in our DFT code (90 atoms): 52 s on 16 vCPUs (Intel Xeon).", "rev-vdW-DF2 single point on a slab in our DFT code, with a search for lower electronic states, 3 runs (90 to 95 atoms): 31 to 436 s each on 16 vCPUs (AMD EPYC, Intel Xeon).", "r²SCAN+rVV10 single point on a slab in our DFT code, with a search for lower electronic states, 2 runs (90 to 95 atoms): 119 to 187 s each on 16 vCPUs (AMD EPYC).", "optB88-vdW single point on a slab in our DFT code, with a search for lower electronic states, 2 runs (90 to 95 atoms): 33 to 164 s each on 16 vCPUs (AMD EPYC, Intel Xeon).", "RPBE single point on a slab in our DFT code, with a search for lower electronic states, 2 runs (90 to 95 atoms): 44 to 57 s each on 16 vCPUs (AMD EPYC).", "searches for saddles and their ends with a learned potential, and not DFT (95 atoms): 14 s on one shared H100.", "rev-vdW-DF2 force constants of an adsorbate by finite differences in our DFT code (95 atoms): 512 s on 16 vCPUs (AMD EPYC)."]}